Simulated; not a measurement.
{"formula": "CeOs2", "space_group": "Fd-3m", "property": "electric field gradients and quadrupole couplings", "method": {"name": "r²SCAN", "program": "dft", "known_error": "These runs use's own PAW data, which differ from the ground state's."}, "notes": ["The gradients are for atoms at rest. Vzz is the tensor's principal value of largest size. A coupling is the size of eQVzz/h, for the isotope's tabulated quadrupole moment Q (Stone, IAEA, INDC(NDS)-0833, 2021).", "Spin–orbit coupling is left out, which can move the gradients at and beside Ce and Os. In our tests it moved some heavy elements' by next to nothing, and Bi's in Bi₂Se₃ by over half.", "We haven't compared a gradient at Os with measurement, so the known error doesn't cover it.", "The remaining notes are on the crystal's structure and ground state.", "A real form can lie above another if it is made at high pressure or temperature. DFT can also misrank two forms, as r²SCAN puts rutile above anatase, and hcp Co above bcc.", "r²SCAN leaves the 4f electron of trivalent Ce at the Fermi level, which can make an insulator a metal. A partly filled 4f shell has several states in r²SCAN, and a calculation can end in one that is up to 0.1 eV per atom above the lowest."], "caution": "The crystal's structure or ground state is in some doubt; see the notes after the results.", "values": {"sites": {"Ce": {"Vzz_1e21_V_per_m2": 0.0}, "Os": {"Vzz_1e21_V_per_m2": -27.7, "asymmetry": 0.0, "Vzz_axis": "along ⟨111⟩", "isotope": "189Os", "quadrupole_coupling_size_MHz": 577, "highest_NQR_line_MHz": 288}}}, "structure": {"origin_choice": 2, "cell": {"a": 7.591}, "sites": [["Ce", "8a", 0.125, 0.125, 0.125], ["Os", "16d", 0.5, 0.5, 0.5]], "relaxed_in": "r²SCAN", "starting_structure": "a measured one from the Crystallography Open Database"}, "ground_state": {"method": "r²SCAN", "program": "dft", "energy_above_hull_meV_per_atom": 15, "magnetic_order": "none"}, "notes_on_the_results": {"notes": ["Among the atoms of Os, Vzz lies along 4 different directions.", "By Löwdin's projections in the DFT code, Os's d orbitals hold 6.91 electrons, and dxy + dx²−y² − (dxz + dyz)/2 − dz² is +0.22, with z along the axis of Vzz. These counts move charge from anions to cations, so they compare only between sites with like neighbours, and to about 0.03 electron. A positive imbalance makes Vzz more positive, but uneven p orbitals, which aren't counted, often outweigh it.", "The remaining notes are on the crystal's structure and ground state.", "The crystal lies 15 meV per atom above another structure of this formula, one from the Materials Project in space group P6_3/mmc."]}, "run_times": {"this_property": ["r²SCAN single point with electric field gradients (6 atoms, 15×15×15 k-mesh): 63 s on 4 vCPUs (Intel Xeon).", "r²SCAN single point with electric field gradients on a coarser k-mesh as a check (6 atoms, 12×12×12 k-mesh): 31 s on 4 vCPUs (Intel Xeon).", "r²SCAN single point (6 atoms, 9×9×9 k-mesh): 18 s on 4 vCPUs (AMD EPYC).", "Together these used 7.5 vCPU-minutes."]}}